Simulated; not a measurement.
{"series": "Interstitial Ti at the 90° Shockley partial (single period) in diamond-cubic elements", "what_changes": "the host", "about": "These values are gathered from the members' own records, and the series may have further members that aren't given here. A pair of members is compared in the methods that have both. The methods disagree on it if two put it in opposite orders, each by more than any stated margin, and it's otherwise too close to tell if one is within that margin. Signs are counted likewise. A percentage is null where the mean size is within the margin. Agreement between methods doesn't show that they're right.", "quantities": [{"quantity": "the binding energy at the best place found, with the Fermi level at mid-gap unless a note says otherwise, in eV (positive for attraction)", "methods_and_checks": ["Plane-wave PAW DFT, on periodic arrays of dislocations 1 to 4 nm apart. r²SCAN relaxed the structures, and the other methods are single points. This kind of calculation missed its small check against measurements. In Si, r²SCAN binds neutral O 44% and neutral B 90% more strongly than measured, and neutral Au 53% more weakly, though measurements average over sites. A weaker check of sites, mostly against images of nitride alloys, passed with 9 of 10: in eight cases in GaN, AlN and diamond (four from one experiment) r²SCAN puts the solute on the observed side of the core, as its size alone would, and in GaN it picks the dislocation that gathers more Al, but not the one that gathers more Mg. Binding energies in other hosts, and the charge levels, are unchecked."], "members": [{"member": "Si", "note": "Its charge is +1 at the core and +1 in the perfect crystal. Its record lists doubts.", "r²SCAN": 0.36, "HSE06": 0.36, "dielectric-dependent r²SCAN hybrid": 0.36}, {"member": "Ge", "note": "Its charge is 0 at the core and +1 in the perfect crystal. Its record lists doubts.", "r²SCAN": 1.27, "HSE06": 1.09, "dielectric-dependent r²SCAN hybrid": 1.21}], "agreement": {"margin": 0.03, "all methods": {"on_each_member's_sign": {"agree": 2, "disagree": 0}, "on_each_pair's_order": {"agree": 1, "disagree": 0}}, "HSE06 against r²SCAN": {"on_each_member's_sign": {"agree": 2, "disagree": 0}, "on_each_pair's_order": {"agree": 1, "disagree": 0}, "mean_difference": -0.09, "mean_absolute_difference_as_percent_of_the_mean_size": 11.0, "mean_absolute_difference_in_changes_between_members_as_percent_of_their_mean_size": 19.8}, "dielectric-dependent r²SCAN hybrid against r²SCAN": {"on_each_member's_sign": {"agree": 2, "disagree": 0}, "on_each_pair's_order": {"agree": 1, "disagree": 0}, "mean_difference": -0.03, "mean_absolute_difference_as_percent_of_the_mean_size": 3.7, "mean_absolute_difference_in_changes_between_members_as_percent_of_their_mean_size": 6.6}}}]}